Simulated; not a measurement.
{"formula": "La4BiCl5", "space_group": "C2/m", "property": "relaxed structure and formation energy", "method": {"name": "r²SCAN+rVV10", "program": "dft"}, "notes": ["The values with spin–orbit coupling rest on a further run, with no atom moved and the spins started along c. All the others leave it out.", "The hull is built from a list of measured and predicted phases of these elements, in the same method. Most of those were relaxed by a learned potential and then loosely by DFT, which in a few left the potential's cell as it was.", "Without spin–orbit coupling, which lowers free atoms of Tl, Pb, Bi and Po, the cohesive energy is too high.", "The states at the Fermi level are averaged over about 0.1 eV.", "A label such as La1 counts that element's sites, in the structure's order.", "The formation energy is relative to double hcp La, rhombohedral Bi and Cl₂ molecules.", "Our list of phases has no other structure of this formula, so none was compared.", "Without a U, r²SCAN+rVV10 can turn an insulating oxide or halide with moments into a metal.", "r²SCAN+rVV10 can give a metal moments that are too large, or that the real one lacks, and can choose the wrong order."], "caution": "Some of these results are doubtful; see the notes after them.", "structure": {"cell": {"a": 18.303, "b": 4.153, "c": 8.612, "beta": 110.88}, "sites": [["La", "4i", 0.184, 0, 0.073], ["La", "4i", 0.5298, 0, 0.2923], ["Bi", "2a", 0, 0, 0], ["Cl", "2c", 0, 0, 0.5], ["Cl", "4i", 0.357, 0, 0.2076], ["Cl", "4i", 0.3066, 0, 0.6739]], "relaxed_in": "r²SCAN+rVV10", "before_relaxation": {"source": "a guess, made by putting other elements into a known structure and scaling its cell", "space_group": "C2/m", "cell": {"a": 18.695, "b": 4.204, "c": 8.612, "beta": 105.35}, "sites": [["La", "4i", 0.1571, 0, 0.0968], ["La", "4i", 0.4996, 0, 0.2308], ["Bi", "2a", 0, 0, 0], ["Cl", "2c", 0, 0, 0.5], ["Cl", "4i", 0.3293, 0, 0.1499], ["Cl", "4i", 0.3332, 0, 0.6568]]}}, "values": {"formation_energy_eV_per_atom": -2.076, "energy_above_hull_meV_per_atom": 138, "cohesive_energy_eV_per_atom": 4.68, "band_gap_eV": 0.0, "states_at_fermi_level_per_eV_per_atom": 0.43, "unenhanced_sommerfeld_coefficient_mJ_per_K2_per_mol_of_atoms": 1.02, "density_g_per_cm3": 5.11, "volume_Å3_per_atom": 30.58, "magnetic_order": "antiferromagnetic", "kind_of_order_is_decided_in_this_method": false, "net_moment_μB_per_formula_unit": 0.0, "formation_energy_with_spin_orbit_eV_per_atom": -2.072, "band_gap_with_spin_orbit_eV": 0.0, "states_at_fermi_level_with_spin_orbit_per_eV_per_atom": 0.43, "dimensions_of_bonding": 3, "is_polar": false, "nearest_neighbours_Å": {"La–Cl": 2.9, "La–Bi": 3.16}, "neighbours": {"La1": "5 Cl (1 at 2.96, 2 at 2.97 and 2 at 3.07 Å), 1 Bi at 3.20 Å and 2 La at 3.73 Å", "La2": "4 Cl (1 at 2.90, 2 at 2.92 and 1 at 2.98 Å) and 2 Bi at 3.16 Å [LaCl₄, with angles of 75, 91, 111 and 172°]", "Bi": "6 La (4 at 3.16 and 2 at 3.20 Å) [octahedron, angles 82 to 98°]", "Cl1": "4 La at 2.92 Å", "Cl2": "4 La (1 at 2.96, 1 at 2.98 and 2 at 3.07 Å)", "Cl3": "3 La (1 at 2.90 and 2 at 2.97 Å)"}, "lowest_mixture_of_other_formulas": [{"formula": "LaCl3", "space_group": "P6_3/m", "share_of_atoms": 0.467, "formation_energy_eV_per_atom": -2.871, "structure_is_from": "the Materials Project"}, {"formula": "La5Bi3Cl", "space_group": "P6_3/mcm", "share_of_atoms": 0.3, "formation_energy_eV_per_atom": -1.395, "structure_is_by_analogy": true}, {"formula": "LaCl", "space_group": "P6_3/mmc", "share_of_atoms": 0.233, "formation_energy_eV_per_atom": -1.954, "structure_is_by_analogy": true}], "energy_above_that_mixture_meV_per_atom": 138}, "notes_on_the_results": {"notes": ["DFT reaches this structure both by itself and after a learned potential has taken the relaxation's first steps. No distortion of lower symmetry was looked for, except any that an order of spins or orbitals brings, so the crystal may be unstable against one.", "The crystal's relaxation moved far from the starting structure.", "Through its 5 Cl, La1 shares edges with 4 La, and corners with 5 La (La–Cl–La 98 to 172°). Through its 4 Cl, La2 shares an edge with 1 La, and corners with 9 La (La–Cl–La 91 to 180°). That count leaves out Bi.", "The magnetic order is undecided, since the lowest states are too close to rank with confidence."], "on_the_method": {"known_error": "On compounds with a large volume per atom in our tests, it missed measured formation enthalpies by 0.06 eV per atom and volumes by 1.7% on average. Its competing phases and elements may have used any of our builds. Put on one zero, their energies agreed within 0.13 meV per atom in nine of ten, but about one magnetic run in fifty ended in another state."}}, "run_times": {"relaxation_and_ground_state": ["The learned potential PET-MAD, first guess at the structure, which DFT may not use (10 atoms): 29 s on 4 vCPUs (Intel Xeon).", "r²SCAN+rVV10 single point, 3 runs (10 atoms): from 15 s (64 k-points, light settings) to 28 s (36 k-points, spin-polarised) on 4 vCPUs (Intel Xeon), summing to 67 s.", "r²SCAN+rVV10 single point, 27 runs (spin-polarised): from 8 s (20 atoms, 40 k-points, light settings) to 80 s (40 atoms, 36 k-points, light settings) on 16 vCPUs, summing to 11 min.", "r²SCAN+rVV10 relaxation, 4 runs (10 atoms): from 13 s (60 k-points, 4 steps) to 80 s (135 k-points, spin-polarised, 12 steps) on 16 vCPUs (Intel Xeon), summing to 2.2 min.", "r²SCAN+rVV10 single point with band energies (20 atoms, 216 k-points, bands at 131 k-points, spin-polarised): 2.2 min on 16 vCPUs (Intel Xeon).", "r²SCAN+rVV10 single point with density of states (20 atoms, 40 k-points, 320-point k-mesh for the density of states, spin-polarised): 25 s on 16 vCPUs (AMD EPYC).", "r²SCAN+rVV10+SOC single point with density of states (20 atoms, 40 k-points, 320-point k-mesh for the density of states): 7.6 min on 16 vCPUs (Intel Xeon).", "Together these used 6.3 vCPU-hours."]}}